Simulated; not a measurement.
{"step": "RhO* → Rh* + O*", "face": "Rh(100)", "about": "Part of a network of reactions for the thermal atomic layer deposition of Rh on itself. The slab was cut from the crystal at rev-vdW-DF2's lattice (a = 3.811 Å), and is 7.6 Å thick, with its lowest 60% of atoms held. In rev-vdW-DF2 its surface energy is 14% above that of the lowest face that was tried, (111). In rev-vdW-DF2's tests of this slab with Cl, CO and an adatom, a finer k-mesh than the energies' moved an energy of adsorption by up to 0.01 eV (0.6%), a wider cell (where the site was the same) by 0.007 eV (0.4%), and more held layers by 0.02 eV (1.1%), where the percentages are of those energies' mean size.", "method": "Plane-wave PAW DFT in our DFT code. rev-vdW-DF2 made the structures and vibrations, from starts that learned potentials proposed, and r²SCAN+rVV10, optB88-vdW and RPBE are single points on those structures. optB88-vdW is close kin to rev-vdW-DF2, so their agreement shows little, and RPBE has no dispersion, so it binds large fragments too weakly. A star marks what is adsorbed. Each fragment is alone in its cell on a clean face, where a film that grows is crowded and rough. Energies are electronic, with no zero-point energy unless they say so. The slab is Rh80, with its lowest 48 atoms held, in a cell of 1.16 nm² by 22.5 Å, with a dipole correction. Its k-mesh is 2×2 shifted for structures and 3×3 for energies, which are extrapolated from a Gaussian smearing of 0.2 eV. Each energy had a search for lower electronic states. rev-vdW-DF2's also tested for a magnet, and the other methods have spin only where it found one. Wavenumbers are with the slab held still, so by the reduced mass the stretch of a bond to one of its atoms is too low, by up to about half where that atom is much the lighter. Reactants and products are each at their lowest found, and apart, from runs that aren't among those timed here. Atoms count as bonded within 1.22 times the sum of their covalent radii plus 0.1 Å, and hollows of different stacking aren't told apart.", "search": "The learned potential PET-MAD began 18 scans and 40 guesses with the bonds half made, and refined the lowest, which it also tried at 24 other places. Another learned potential climbed from 32 copies of the lowest tops. DFT tried 2 of the lowest paths, and a lower one may exist. Moves between sites and conformers are taken to be faster than the step. One calculator jumped between all these structures, which is the likely cause of any warning on its trajectory's energy.", "known_errors": ["Against 15 barriers of small molecules on Ru, Rh, Ir and NiAl, derived from measurements (three are those of functionals that match molecular beams, one of them RPBE), the mean absolute error was 0.41 eV (46% of the mean size) in rev-vdW-DF2, 0.50 (55%) in r²SCAN+rVV10, 0.35 (39%) in optB88-vdW and 0.16 (18%) in RPBE. On average rev-vdW-DF2 put the 7 from the gas 0.56 eV (77%) too low, the 5 splittings on the surface 0.29 eV (31%) too low and the 3 recombinations 0.28 eV (22%) too high. In rev-vdW-DF2, 29 differences between them of over 0.2 eV (0.87 on average) were 58% off, and 86% had the right sign. So rev-vdW-DF2 missed our pass mark (0.2 eV and 25%, with differences under 50% off and 85% right in sign). RPBE met it. Trends between faces are barely tested. No measured case had a halogen, a precursor or a large ligand, or was on Mo or a silicide.", "In all 26 whole reactions that were checked against tabulated enthalpies (of metal halides, carbonyls and RuO₄), all four methods put the way from the gaseous precursor to the film too far uphill, by a mean 1.6 to 1.9 eV a molecule (47% to 57% of the mean size). Their spread doesn't show this error, and how it's shared among the steps is unknown.", "A random 162 steps were searched again on PET-MAD alone, about three times as hard and from another seed. In rev-vdW-DF2 its top was over 0.1 eV lower (about 14% of a typical barrier) in 24, and that much higher in 11. Only 10 of the lower ones were converged saddles that lead to the products, and those were at most 0.5 eV lower.", "As a test of the program alone, VASP made r²SCAN+rVV10 single points on the same structures for 1099 steps of smaller fragments without spin. Its barriers differed from our DFT code's by a mean 0.004 eV (0.6% of their mean size), and by at most 0.03."], "outcome": "The top is a saddle that was converged on DFT's forces, with a negative curvature along its mode. DFT relaxations from its two sides gave the structures before and after it. Those could stop at 0.05 eV/Å, so either may be a shelf and no true minimum.", "top_above_the_reactants_eV": {"rev-vdW-DF2": 0.25, "r²SCAN+rVV10": 0.26, "optB88-vdW": 0.24, "RPBE": 0.26, "range": "0.02 eV, 8% of their mean size (0.02 eV without RPBE)"}, "reaction_energy_eV": {"rev-vdW-DF2": -0.13, "r²SCAN+rVV10": -0.12, "optB88-vdW": -0.14, "RPBE": -0.13, "range": "0.02 eV, 15% of their mean size (0.02 eV without RPBE)", "signs": "agree"}, "rates": {"about": "By transition-state theory, at kT/h over the highest in free energy of the top and the two sides, with no tunnelling, diffusion or count of equivalent paths. Where two fragments meet, a constant is per site, and is to be multiplied by both coverages. The adsorbate's atoms vibrate harmonically on a rigid slab, with imaginary modes and those under 50 cm⁻¹ raised to that, which understates the entropy of what is loosely bound.", "°C": [200, 300, 400], "forward": {"rev-vdW-DF2_zero_point_change_to_the_top_eV": -0.03, "rev-vdW-DF2_prefactor_over_the_top_at_300_°C_per_s": "7.4e+12", "log10_rate_constant_per_s": {"rev-vdW-DF2": [10.4, 10.9, 11.2], "r²SCAN+rVV10": [10.4, 10.8, 11.2], "optB88-vdW": [10.6, 11.0, 11.3], "RPBE": [10.4, 10.8, 11.2], "range": [0.2, 0.2, 0.1], "range_without_RPBE": [0.2, 0.2, 0.1]}}, "backward": {"rev-vdW-DF2_zero_point_change_to_the_top_eV": 0.0, "rev-vdW-DF2_prefactor_over_the_top_at_300_°C_per_s": "2.7e+12", "log10_rate_constant_per_s": {"rev-vdW-DF2": [8.4, 9.1, 9.6], "r²SCAN+rVV10": [8.3, 9.1, 9.6], "optB88-vdW": [8.3, 9.1, 9.6], "RPBE": [8.2, 9.0, 9.5], "range": [0.2, 0.1, 0.1], "range_without_RPBE": [0.1, 0.0, 0.0]}}}, "in_rev-vdW-DF2": {"apart": {"RhO*": "Rh to 4 Rh; O to 2 Rh", "Rh*": "Rh to 4 Rh", "O*": "O to 4 Rh"}, "along_the_path": {"before": {"eV_against_the_top_on_the_structures_mesh": -0.23, "parting_Rh1–O2_Å": 1.95, "bonded": "Rh to 4 Rh; O to 2 Rh"}, "top": {"eV_against_the_top_on_the_structures_mesh": 0.0, "parting_Rh1–O2_Å": 2.47, "bonded": "Rh to 4 Rh; O to 2 Rh"}, "after": {"eV_against_the_top_on_the_structures_mesh": -0.09, "parting_Rh1–O2_Å": 3.04, "bonded": "Rh to 4 Rh; O to 4 Rh"}}, "at_the_top": {"bonds_to_the_slab_Å": {"Rh1–Rh(s)": [2.52, 2.52, 2.56, 2.56], "O2–Rh(s)": [2.03, 2.03]}, "bader_charge_e": -0.69, "bader_charges_e": {"Rh1": 0.1, "O2": -0.8}, "work_function_eV": {"clean": 5.37, "with_it": 5.16}, "d_band_centre_of_the_bonded_atoms_when_clean_eV": -1.69, "largest_move_of_a_slab_atom_Å": 0.1, "wavenumbers_cm-1": "170i 122 124 176 279 434", "structure_Å": "Rh1 0.00 0.00 1.69; O2 -2.41 0.00 1.18; Rh(s) -1.42 -1.39 0.08; Rh(s) -1.42 1.39 0.08; Rh(s) 1.33 -1.37 0.04; Rh(s) 1.33 1.37 0.04"}}, "run_times": ["a search for a fragment's poses with the learned potential PET-MAD (82 atoms): 82 s on 16 vCPUs (Intel Xeon).", "a search for a step's saddles with the learned potential PET-MAD (82 atoms): 725 s on 16 vCPUs (Intel Xeon).", "rev-vdW-DF2 search for a saddle and its ends in our DFT code, with the learned potential PET-MAD choosing the steps (82 atoms): 797 s on 16 vCPUs (Intel Xeon).", "rev-vdW-DF2 relaxation of a slab in our DFT code (80 atoms): 67 s on 16 vCPUs (Intel Xeon).", "rev-vdW-DF2 single point on a slab in our DFT code, with a search for lower electronic states, 3 runs (80 to 82 atoms): 26 to 531 s each on 16 vCPUs (AMD EPYC).", "r²SCAN+rVV10 single point on a slab in our DFT code, with a search for lower electronic states, 2 runs (80 to 82 atoms): 188 to 309 s each on 16 vCPUs (AMD EPYC, Intel Xeon).", "optB88-vdW single point on a slab in our DFT code, with a search for lower electronic states, 2 runs (80 to 82 atoms): 59 to 98 s each on 16 vCPUs (AMD EPYC, Intel Xeon).", "RPBE single point on a slab in our DFT code, with a search for lower electronic states, 2 runs (80 to 82 atoms): 35 to 41 s each on 16 vCPUs (AMD EPYC, Intel Xeon).", "searches for saddles and their ends with a learned potential, and not DFT (82 atoms): 16 s on one shared H100.", "rev-vdW-DF2 force constants of an adsorbate by finite differences in our DFT code (82 atoms): 375 s on 16 vCPUs (Intel Xeon)."]}